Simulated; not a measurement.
{"formula": "Ca3(BO3)P", "space_group": "P6_3/mmc", "property": "infrared spectrum", "method": {"name": "r²SCAN, from the harmonic vibrations at Γ and the Born charges", "program": "dft", "known_error": "In our tests of r²SCAN on 200 measured infrared and Raman lines of 41 crystals, half of the frequencies were within 1.6% and nine in ten within 7%, soft ones worst, but no intensity was compared with a measurement."}, "notes": ["Only a few kinds of bond are examined in naming a mode's motion, so it may also stretch others.", "The lines are at their harmonic, transverse frequencies. Stability away from Γ wasn't calculated. Intensities are areas, averaged over directions and for a mole of the formula as it's written. A relative one has the largest as 100, and is null where symmetry forbids the line. Brackets give the direction of the field that is absorbed. Only the main shares of the kinetic energy are given.", "The remaining notes are on the crystal's structure and ground state.", "The gap in r²SCAN is typically 20 to 30% too narrow, by our tests."], "values": {"infrared_active_lines": 9, "strongest_line_cm-1": 1306, "its_intensity_km_per_mol": 2918, "total_intensity_km_per_mol": 6314, "highest_polar_longitudinal_frequency_cm-1": 1353, "lines": [{"frequency_cm-1": 83, "symmetry": "E2g", "relative_intensity": null, "raman_active": true, "kinetic_energy": "Ca 65%, O 28%"}, {"frequency_cm-1": 121, "symmetry": "B1u", "relative_intensity": null, "raman_active": false, "kinetic_energy": "O 100%", "motion": "turns BO₃ groups"}, {"frequency_cm-1": 121, "symmetry": "A2g", "relative_intensity": null, "raman_active": false, "kinetic_energy": "O 100%", "motion": "turns BO₃ groups"}, {"frequency_cm-1": 126, "symmetry": "B1g", "relative_intensity": null, "raman_active": false, "kinetic_energy": "Ca 59%, O 34%"}, {"frequency_cm-1": 126, "symmetry": "E2u", "relative_intensity": null, "raman_active": false, "kinetic_energy": "P 56%, Ca 38%"}, {"frequency_cm-1": 159, "symmetry": "E1u (⊥ c)", "relative_intensity": 25, "raman_active": false, "kinetic_energy": "P 85%"}, {"frequency_cm-1": 173, "symmetry": "E2u", "relative_intensity": null, "raman_active": false, "kinetic_energy": "Ca 55%, P 43%"}, {"frequency_cm-1": 178, "symmetry": "E1g", "relative_intensity": null, "raman_active": true, "kinetic_energy": "Ca 90%"}, {"frequency_cm-1": 198, "symmetry": "A2u (∥ c)", "relative_intensity": 0, "raman_active": false, "kinetic_energy": "Ca 86%"}, {"frequency_cm-1": 209, "symmetry": "E1u (⊥ c)", "relative_intensity": 3, "raman_active": false, "kinetic_energy": "Ca 93%"}, {"frequency_cm-1": 211, "symmetry": "E2g", "relative_intensity": null, "raman_active": true, "kinetic_energy": "Ca 85%"}, {"frequency_cm-1": 221, "symmetry": "B1g", "relative_intensity": null, "raman_active": false, "kinetic_energy": "Ca 100%"}, {"frequency_cm-1": 225, "symmetry": "B2u", "relative_intensity": null, "raman_active": false, "kinetic_energy": "Ca 52%, P 48%"}, {"frequency_cm-1": 241, "symmetry": "E1u (⊥ c)", "relative_intensity": 43, "raman_active": false, "kinetic_energy": "O 55%, Ca 36%", "motion": "shifts BO₃ groups"}, {"frequency_cm-1": 246, "symmetry": "E2u", "relative_intensity": null, "raman_active": false, "kinetic_energy": "O 91%", "motion": "turns BO₃ groups"}, {"frequency_cm-1": 249, "symmetry": "E1g", "relative_intensity": null, "raman_active": true, "kinetic_energy": "O 90%", "motion": "turns BO₃ groups"}, {"frequency_cm-1": 249, "symmetry": "A2u (∥ c)", "relative_intensity": 23, "raman_active": false, "kinetic_energy": "P 60%, Ca 36%"}, {"frequency_cm-1": 251, "symmetry": "E2g", "relative_intensity": null, "raman_active": true, "kinetic_energy": "Ca 49%, O 45%"}, {"frequency_cm-1": 284, "symmetry": "A1g", "relative_intensity": null, "raman_active": true, "kinetic_energy": "Ca 100%"}, {"frequency_cm-1": 305, "symmetry": "A2u (∥ c)", "relative_intensity": 10, "raman_active": false, "kinetic_energy": "O 49%, Ca 21%, B 17%", "motion": "shifts BO₃ groups"}, {"frequency_cm-1": 311, "symmetry": "B2u", "relative_intensity": null, "raman_active": false, "kinetic_energy": "P 52%, Ca 48%"}, {"frequency_cm-1": 382, "symmetry": "B1g", "relative_intensity": null, "raman_active": false, "kinetic_energy": "Ca 40%, O 36%, B 24%", "motion": "shifts BO₃ groups"}, {"frequency_cm-1": 605, "symmetry": "E1u (⊥ c)", "relative_intensity": 3, "raman_active": false, "kinetic_energy": "O 88%", "motion": "bends BO₃ groups"}, {"frequency_cm-1": 606, "symmetry": "E2g", "relative_intensity": null, "raman_active": true, "kinetic_energy": "O 89%", "motion": "bends BO₃ groups"}, {"frequency_cm-1": 724, "symmetry": "A2u (∥ c)", "relative_intensity": 11, "raman_active": false, "kinetic_energy": "B 76%, O 24%", "motion": "bends BO₃ groups"}, {"frequency_cm-1": 750, "symmetry": "B1g", "relative_intensity": null, "raman_active": false, "kinetic_energy": "B 68%, O 31%", "motion": "bends BO₃ groups"}, {"frequency_cm-1": 1001, "symmetry": "B2u", "relative_intensity": null, "raman_active": false, "kinetic_energy": "O 100%", "motion": "stretches B–O symmetrically"}, {"frequency_cm-1": 1001, "symmetry": "A1g", "relative_intensity": null, "raman_active": true, "kinetic_energy": "O 100%", "motion": "stretches B–O symmetrically"}, {"frequency_cm-1": 1306, "symmetry": "E1u (⊥ c)", "relative_intensity": 100, "raman_active": false, "kinetic_energy": "B 74%, O 26%", "motion": "stretches B–O antisymmetrically"}, {"frequency_cm-1": 1307, "symmetry": "E2g", "relative_intensity": null, "raman_active": true, "kinetic_energy": "B 74%, O 26%", "motion": "stretches B–O antisymmetrically"}]}, "structure": {"cell": {"a": 5.052, "c": 11.87}, "sites": [["Ca", "2b", 0, 0, 0.25], ["Ca", "4f", "1/3", "2/3", 0.6029], ["B", "2c", "1/3", "2/3", 0.25], ["P", "2a", 0, 0, 0], ["O", "6h", 0.4895, 0.979, 0.25]], "relaxed_in": "r²SCAN", "starting_structure": "a calculated one, made by putting other elements into a structure from the Materials Project or the Crystallography Open Database and relaxing it with the learned potential PET-OMat"}, "ground_state": {"method": "r²SCAN", "program": "dft", "energy_above_hull_meV_per_atom": 0, "magnetic_order": "none"}, "notes_on_the_results": {"notes": ["By symmetry, the optical modes are 2A1g + 2E1g + 5E2g, seen in Raman spectra alone; 4A2u + 5E1u, seen in infrared spectra alone; and A2g + 4B1g + B1u + 3B2u + 3E2u, seen in neither.", "The Born charges, as means over directions and each element's atoms, are 2.33 for Ca, 2.28 for B, −2.67 for P and −2.19 for O. A line's dipole needn't follow from the mean Born charges, since their principal values run from 0.70 to 3.06 for B and from −2.69 to −1.82 for O."]}, "run_times": {"this_property": ["r²SCAN DFPT Γ-point phonons, permittivity and Born charges with their ground state (16 atoms, 81 k-points, further k-points of its own for the field's response): 45 s on 16 vCPUs (Intel Xeon)."]}}